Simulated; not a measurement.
{"formula": "BaPdZn2Ga", "space_group": "P4/mmm", "property": "plasma frequency and Fermi velocity", "method": {"name": "r²SCAN", "program": "The DFT code and BoltzTraP2 26.3.1", "known_error": "In our tests on 28 metals, its plasma frequencies missed the measured ones by 13% in the median and were mostly too high, most of all in the magnets Fe and FeSn, at 1.7 and 2.6 times the measured."}, "notes": ["BoltzTraP2 interpolated the bands from 180 irreducible k-points. The sums over the Fermi surface are at 300 K, without spin–orbit coupling. The plasma frequency is Drude's, unscreened. All electrons are taken to have one mean free path λ, which isn't calculated. Correlations that make electrons heavier are left out.", "These are the figures of the magnetic order that is given, and can change much with that order."], "caution": "The crystal's structure or ground state is in some doubt; see the notes after the results.", "values": {"plasma_frequency_eV": 3.84, "rms_fermi_velocity_1e5_m_per_s": 4.66, "resistivity_times_mean_free_path_1e-16_ohm_m2": 17.8, "lowest_plasma_frequency_eV": 3.49, "highest_plasma_frequency_eV": 4.45, "resistivity_times_mean_free_path_along_best_axis_1e-16_ohm_m2": 13.6, "resistivity_times_mean_free_path_along_worst_axis_1e-16_ohm_m2": 20.9, "spin_polarisation_of_current_percent": 2}, "structure": {"cell": {"a": 4.912, "c": 4.826}, "sites": [["Ba", "1a", 0, 0, 0], ["Pd", "1d", 0.5, 0.5, 0.5], ["Zn", "2e", 0, 0.5, 0.5], ["Ga", "1c", 0.5, 0.5, 0]], "relaxed_in": "r²SCAN", "starting_structure": "a calculated one from the Alexandria database"}, "ground_state": {"method": "r²SCAN", "program": "dft", "energy_above_hull_meV_per_atom": 121, "magnetic_order": "ferromagnetic", "kind_of_order_is_decided_in_this_method": false}, "notes_on_the_results": {"notes": ["The plasma frequency is 3.49 eV in the ab plane and 4.45 along c, with a root mean square of 3.84.", "The resistivity times λ is 20.9 × 10⁻¹⁶ Ω m² in the ab plane and 13.6 along c, with a harmonic mean of 17.8.", "The mean plasma frequency is 2.74 eV for the majority spin and 2.68 eV for the minority spin, which add in squares. In these sums the two spins have 0.25 and 0.36 states per eV and atom, with root-mean-square velocities of 5.21 and 4.24 × 10⁵ m/s. With one relaxation time, the current's spin polarisation is 2%, in favour of the majority spin.", "The remaining notes are on the crystal's structure and ground state.", "The magnetic order is undecided, since the lowest states are too close to rank with confidence. DFT often gives a metal weak moments that the real one lacks, so this one's may not be real."]}, "run_times": {"this_property": ["r²SCAN single point with band energies (5 atoms, 686 k-points, bands at 75 k-points, spin-polarised): 43 s on 4 vCPUs (Intel Xeon).", "r²SCAN single point with band energies, 2 runs (5 atoms, 686 k-points, spin-polarised): 24 s (bands at 320 k-points) and 25 s (bands at 180 k-points) on 16 vCPUs (Intel Xeon).", "BoltzTraP2, band interpolation and Boltzmann transport, 2 runs (5 atoms, 7 bands): 6 s (75 irreducible k-points) and 7 s (180 irreducible k-points) on 4 vCPUs (AMD EPYC).", "Together these used 17 vCPU-minutes."]}}